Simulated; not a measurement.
{"formula": "Tl2O3", "space_group": "R-3c", "property": "Bader charges", "method": {"name": "r²SCAN, with Bader's analysis of the density", "program": "our DFT code", "known_error": "In our tests on over 100 crystals, our DFT code's and VASP's mean charges of an element differed by 0.01 e in the median, and by about 0.3 e at most, in perchlorates, where our DFT code's match a calculation with all the electrons."}, "notes": ["A Bader charge is not an oxidation state: in a salt it's usually smaller, and in an alloy it also counts how the atoms share the space.", "Our own script averages the atoms' charges, and gives any maximum of the density on a bond between two like atoms of a non-metal or metalloid to those atoms.", "Electrons between the atoms, as in an electride, count as an atom's unless the density has a maximum there.", "The values leave out spin–orbit coupling."], "caution": "The crystal's structure or ground state is in some doubt; see the notes after the results.", "values": {"mean_charges_e": {"Tl": 1.6, "O": -1.07}, "mean_basin_volumes_Å3": {"Tl": 16.3, "O": 13.1}}, "structure": {"cell": {"a": 5.782, "c": 14.912}, "sites": [["Tl", "12c", 0, 0, 0.1384], ["O", "18e", 0.2927, 0, 0.25]], "relaxed_in": "r²SCAN", "starting_structure": "a calculated one from the Materials Cloud three-dimensional crystals database, as copied in the data set Massive Atomic Diversity"}, "ground_state": {"method": "r²SCAN", "program": "our DFT code", "energy_above_hull_meV_per_atom": 23, "magnetic_order": "none"}, "notes_on_the_results": {"notes": ["The remaining notes are on the crystal's structure and ground state.", "The crystal lies 23 meV per atom above another structure of this formula, a measured one (COD 1535188) in space group Ia-3.", "The ground state's bands, in r²SCAN, touch or overlap only slightly, and that functional can close a real gap.", "Spin–orbit coupling takes the ground state's density of states at the Fermi level from 0.04 to 0.00 per eV per atom."]}, "run_times": {"this_property": ["Our DFT code, r²SCAN single point with Bader charges (10 atoms, 9×9×9 k-mesh): 16 s on 4 vCPUs (AMD EPYC)."]}}